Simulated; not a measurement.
{"formula": "Cu4ZrTe4", "space_group": "I-42m", "property": "refractive index and optical absorption", "method": {"name": "r²SCAN+rVV10 by independent particles, moved to HSE06's gap, without excitons, local fields, phonons or spin–orbit coupling", "program": "dft", "known_error": "In our tests on 54 crystals with direct gaps over 1.2 eV, it missed the refractive index measured below the gap by 3% on average, while Abbe numbers were about a quarter too high, and absorption near the edge was often only half the measured."}, "notes": ["If p, d or f levels of Te form a band edge, spin–orbit coupling mixes them, which can brighten a weak or forbidden transition, though not one that parity forbids, and can shrink the spread between polarisations.", "The onsets share the error of HSE06's gap. In our tests on nine compounds of Cu with an early transition metal, HSE06 was usually too wide, by 0.3 eV on average, and in two such oxides of Ag it was within 0.25.", "Coordinates of k are in the reciprocal axes of the conventional cell.", "The remaining notes are on the crystal's structure and ground state.", "r²SCAN+rVV10 puts Cu's and Ag's filled d levels too high, so such a compound's gap is typically 0.6 to 1.1 eV too narrow, and can close."], "caution": "Some of these results are doubtful; see the notes after them.", "structure": {"cell": {"a": 5.987, "c": 12.25}, "sites": [["Cu", "4c", 0, 0.5, 0], ["Cu", "4e", 0, 0, 0.2343], ["Zr", "2a", 0, 0, 0], ["Te", "8i", 0.2355, 0.2355, 0.3716]], "relaxed_in": "r²SCAN+rVV10", "starting_structure": "a calculated one from the Alexandria database"}, "values": {"refractive_index_at_long_wavelengths": 3.13, "electronic_permittivity": 9.77, "refractive_index_at_589_nm": 3.79, "refractive_index_at_589_nm_by_polarisation": {"across c": 3.78, "along c": 3.83}, "birefringence_at_long_wavelengths": 0.041, "birefringence_at_589_nm": 0.052, "abbe_number": null, "onset_of_direct_absorption_at_1_per_μm_eV": 2.21, "onset_above_band_gap_eV": 0.28, "onset_of_direct_absorption_at_10_per_μm_eV": 2.45, "direct_absorption_at_589_nm_per_μm": 0, "efficiency_of_an_ideal_solar_cell_0.5_μm_thick_by_direct_absorption_percent": 15.4}, "ground_state": {"method": "r²SCAN+rVV10", "program": "dft", "energy_above_hull_meV_per_atom": 58, "magnetic_order": "none"}, "notes_on_the_results": {"notes": ["Every transition is moved up by 0.62 eV, which makes the least direct gap 2.18 eV, as in HSE06. The band gap in HSE06 is 1.94 eV, and without phonons nothing is absorbed between the two.", "The transition across r²SCAN+rVV10's least direct gap, at a point near k = (0, 0, 0.4), is weak: its Kane energy 2|p|²/m is 0.85 eV, as a mean over polarisations (1.3 across c and 0.00 along c). That is summed over the 2 transitions within about 0.03 eV of the lowest. The first transition at that point whose mean Kane energy is 1 eV or more lies 0.67 eV higher.", "Some polarisation reaches 1 per μm at 2.19 eV, and at 2.37 eV all of them do, a spread of 0.17 eV. By axis, it is first reached at 2.19 eV across c and 2.37 eV along c.", "Up to 9 eV, the mean ε₂, smoothed, has peaks of 16 at 3.0 eV, 9.9 at 5.9 eV and 7.8 at 7.9 eV.", "The mean index rises by 0.9142 from 656 to 486 nm, for an Abbe number of 3.1, which doesn't count, since the crystal absorbs at or near those wavelengths.", "Sunlight (AM1.5G) offers 16.1 mA/cm² above the band gap of 1.94 eV, of which a film 500 nm thick on a mirror, with no reflection at its front, absorbs 10.3 by direct transitions. With only the radiative loss of a perfect absorber with that gap, a film's efficiency would be 15.4%.", "Spin–orbit coupling, which is left out, narrows the least direct gap by 0.10 eV, and may move the onsets by as much. The absorption at 589 nm could then be much stronger."]}, "run_times": {"this_property": ["HSE06 single point with band energies (9 atoms, 75 k-points, bands at 7 k-points): 55 s on 16 vCPUs (AMD EPYC).", "r²SCAN+rVV10 single point with independent-particle optics, 2 runs (9 atoms, 75 k-points): 34 s (1 k-point for the optics, 22 empty bands) and 2.8 min (46 empty bands) on 4 vCPUs (AMD EPYC).", "Together these used 28 vCPU-minutes."]}}